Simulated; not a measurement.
{"formula": "Y2HfO5", "space_group": "C2/c", "property": "electronic permittivity and Born charges", "method": {"name": "HSE06 perturbation theory, with the ions held, on the structure from r²SCAN", "program": "dft", "known_error": "In our tests of HSE06 on 19 crystals without moments, the electronic permittivity was typically 2% from the measured one, and at worst 35% too low."}, "notes": ["The indices and the reflectance, at normal incidence, hold well below the gap and above the vibrations, and the polarisability is by Clausius and Mossotti's relation. A single permittivity is a mean over directions, and the single index and the reflectance follow from the mean electronic permittivity. The principal indices are listed lowest first, and the birefringence is their spread.", "Tensors have x along a and y in the plane of a and b, and a Born tensor is that of the atom at its site's listed position, with a row for each direction of the field. An element's sites are numbered in the structure's order.", "The structure's stability wasn't tested in HSE06.", "The values leave out spin–orbit coupling.", "The remaining notes are on the crystal's structure and ground state.", "The gap in r²SCAN is typically 20 to 30% too narrow, by our tests."], "caution": "The crystal's structure or ground state is in some doubt; see the notes after the results.", "structure": {"cell": {"a": 11.781, "b": 5.483, "c": 7.63, "beta": 113.63}, "sites": [["Y", "8f", 0.1397, 0.4939, 0.2527], ["Hf", "4a", 0, 0, 0], ["O", "4e", 0, 0.1773, 0.25], ["O", "8f", 0.0747, 0.3261, 0.9573], ["O", "8f", 0.174, 0.1541, 0.6461]], "relaxed_in": "r²SCAN", "starting_structure": "a calculated one from the Materials Project"}, "values": {"electronic_permittivity": 3.72, "refractive_index": 1.93, "principal_refractive_indices": [1.893, 1.927, 1.963], "birefringence": 0.07, "reflectance_below_the_gap": 0.1, "electronic_polarisability_Å3_per_formula_unit": 12.8, "electronic_permittivity_tensor": [[3.71, 0, 0], [0, 3.85, 0], [0, 0, 3.58]], "born_charges_e": [{"site": "Y", "mean": 3.74, "tensor": [[3.88, -0.18, -0.02], [-0.16, 3.85, 0.08], [-0.06, -0.02, 3.49]]}, {"site": "Hf", "mean": 5.13, "tensor": [[4.76, -0.37, 0.01], [-0.16, 5.69, 0.04], [0.1, 0.04, 4.95]]}, {"site": "O1", "mean": -2.55, "tensor": [[-2.07, 0, 0.81], [0, -2.56, 0], [0.89, 0, -3.03]]}, {"site": "O2", "mean": -2.51, "tensor": [[-2.12, -0.64, 0.37], [-0.7, -2.87, 0.15], [0.37, 0.26, -2.55]]}, {"site": "O3", "mean": -2.52, "tensor": [[-3.12, 0.17, -0.76], [0.16, -2.55, -0.36], [-0.8, -0.37, -1.91]]}]}, "ground_state": {"method": "r²SCAN", "program": "dft", "energy_above_hull_meV_per_atom": 65, "magnetic_order": "none"}, "notes_on_the_results": {"notes": ["The remaining notes are on the crystal's structure and ground state.", "Another structure of this formula, one from the Materials Project in space group Pnma, lies 33 meV per atom below the crystal."]}, "run_times": {"this_property": ["HSE06 single point (16 atoms, 12 k-points): 8 s on 16 vCPUs (Intel Xeon).", "HSE06 DFPT permittivity and Born charges with their ground state (16 atoms, 12 k-points, further k-points of its own for the field's response): 31 s on 16 vCPUs (AMD EPYC).", "Together these used 10 vCPU-minutes."]}}